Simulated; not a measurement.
{"stack_from_the_bottom_up": "Mo-terminated Mo3Al(001) | 4 atomic planes of Ru(0001) | Mo-terminated Mo3Al(001)", "subject": "The electrical resistance and the adhesion of a thin crystalline layer between two conductors, as at the floor of a via in a chip's wiring.", "series": ["Conductors on both sides of 4 atomic planes of Ru(0001) (what changes is the conductor, and with it the match of the lattices)", "Liners between two crystals of Mo-terminated Mo3Al(001) (what changes is the liner, which is one sheet, a film of about 1 nm, or a few such films)"], "method": {"structure": "Plane-wave PAW r²SCAN in our DFT code, at 0 K, with a smooth cutoff centred on 450 eV and no spin–orbit coupling. The slab has 188 atoms and 97 Å², with vacuum beyond it and a dipole correction. Its crystals share one plane lattice, at which each bulk was relaxed along the normal. Each lead's outer planes keep that bulk's spacing, and the upper ones move as one block. The rest was relaxed with 10 k-points in the plane and 0.2 eV of Gaussian smearing, without spin.", "search": "The learned potentials PET-MAD-XS and PET-MAD proposed forms, in 855 relaxations and short anneals. Those varied each crystal's translation and twin, and the number of each lead's atoms at its face (by whole formula units), which come from or go to its bulk. The first, independent searches ended 0.00 and 0.33 J/m² over PET-MAD's lowest, and others went on from their forms, so a lower one may well exist. r²SCAN relaxed 3 forms, and the lowest that kept both leads' crystals whole is given. The faces, their terminations and orientation, and the repeat were chosen, and not searched. The interfaces were kept sharp, so mixing and reaction weren't tried.", "resistance": "Landauer transmission at zero bias between two semi-infinite perfect crystals, from plane-wave PAW DFT in our DFT code, in r²SCAN, PBEsol and LAK (the meta-GGA of Lebeda, Aschebrock and Kümmel), all on one structure. The junction's potential comes from a slab of 380 atoms, with about 15 Å or more of each crystal, k-points that span 38 Å or more, a Gaussian smearing of 0.1 eV and no search for lower electronic states. Each crystal's potential comes from a bulk run of its own. The plane waves fade out smoothly around 450 eV in r²SCAN, 360 eV in PBEsol and 570 eV in LAK. The conductance per area, G, is averaged over the electrons' energies at 300 K, with the atoms at rest, and is summed over 52 inequivalent k-points in r²SCAN, on a fixed mesh of 10×10. With G₁ and G₂ the perfect crystals' ballistic conductances, the specific resistance is 1/G − (1/G₁ + 1/G₂)/2, a formula that takes the arriving electrons' directions to be randomised. 1 fΩ m² is 10⁻¹⁵ Ω m².", "adhesion": "The work of adhesion parts two materials. A bare lead is left with a perfect, pure face, for which any atoms come from or go to its bulk, and a film stays on its other side. The stack has the same layers from both ends, so only its upper side was parted. Each half keeps the stack's plane lattice, and was shaken and relaxed by r²SCAN, with no search for reconstructions. The energies are single points with 18 k-points and 0.15 eV of smearing, extrapolated to none, each with a search for lower electronic states, which tries other magnetic orders in r²SCAN only. PBEsol and RPBE use r²SCAN's structures, scaled evenly to their own mean volume of the two leads."}, "checks_and_errors": {"resistance": "This method missed its lab check. On sharp joins of 27 pairs of elemental metals, the main method differed from the resistances measured in cold, mostly sputtered multilayers by a factor of 1.8 on average, with 16 too high, and several off by over threefold. A magnet counted by a quarter of the sum of its two spins' resistances. Without the 4 pairs that mix most in those samples the mean factor was 1.6. Where two pairs' measurements differ by over 75%, it ordered them rightly 83% of the time. Through a layer of h-BN it was many orders of magnitude under the one measurement, whose transferred sheet may not have been in clean contact. We found no usable measurement for a conducting liner, a residue or a compound's join. As a second code, SIESTA with TBtrans repeated 88 of our smaller junctions in PBEsol, on the same structures and by the same formula. Of those, 53 had a liner or residue, and 81 were drawn at random. It gave no result on 2 more. It hadn't finished 2 more. Our DFT code's whole resistance differed from SIESTA's by a median 1.9%, and by at most 17%.", "adhesion": "Works of adhesion missed our lab check, on 12 similar pairs, nearly all with Cu. Clean cells at 0 K differed from the measurements, most of which were made hot, by 99% of their size on average (10 too high).", "our_tests_of_these_stacks": "In 12 stacks, longer leads with refined k-points moved the resistance by under 4%, but by 9% through graphene. In eight, denser k-points moved the work by under 1%. Relaxing 4 Å more of each lead moved the work by up to 3%, and the resistance by up to 4% in six joins and by 5, 9 and 21% through three crystalline films. In 11 such stacks drawn at random, a search of twice the effort from another seed found a form over 0.01 J/m² lower once, by 0.08 J/m². The match matters more: Mo(001) | TiN(001) | Mo(001) had about three times the resistance and twice the adhesion with Mo[100] along TiN[110], atom for atom, as with their cube axes aligned, at 8:9 cells. ", "limits": "The film has no vacancies or grain boundaries, and its atoms are at rest, so it lacks a real film's own resistivity, and its resistance needn't rise with its thickness. A real liner is often amorphous, off its formula or oxidised. A small repeat has no widely spaced misfit dislocations, and fixes the crystals' orientation and strain."}, "layers_in_r²SCAN": {"lower Mo3Al": {"crystal": "A15", "surface_cells": 4, "principal_strains_in_the_plane_percent": [0.1, -1.1], "strain_along_the_normal_percent": 0.3}, "Ru": {"crystal": "hcp", "surface_cells": 15, "principal_strains_in_the_plane_percent": [2.3, -0.3], "height_from_its_lowest_atom_to_its_highest_A": 7.98, "mean_and_largest_distance_of_an_atom_from_its_crystal's_site_A": [0.84, 1.88], "least_angle_between_its_closest_rows_and_those_of_the_crystal_below_deg": 14}, "upper Mo3Al": {"crystal": "A15", "surface_cells": 4, "principal_strains_in_the_plane_percent": [0.1, -1.1], "strain_along_the_normal_percent": 0.3, "least_angle_between_its_closest_rows_and_those_of_the_crystal_below_deg": 14}, "atoms_added_to_the_lower_and_the_upper_lead's_perfect_face": [0, 0]}, "resistance": {"by_method": {"r²SCAN": {"specific_resistance_fOhm_m2": 3.46, "conductance_per_fOhm_m2": 0.1897, "perfect_crystal's_ballistic_conductance_per_fOhm_m2": 0.553, "percent_of_channels_reflected": 65.7, "change_in_the_resistance_on_every_other_k_point_percent": 0.4}, "PBEsol": {"specific_resistance_fOhm_m2": 3.41, "conductance_per_fOhm_m2": 0.1905, "perfect_crystal's_ballistic_conductance_per_fOhm_m2": 0.545, "percent_of_channels_reflected": 65.1, "change_in_the_resistance_on_every_other_k_point_percent": -0.9}, "LAK": {"specific_resistance_fOhm_m2": 3.52, "conductance_per_fOhm_m2": 0.1892, "perfect_crystal's_ballistic_conductance_per_fOhm_m2": 0.568, "percent_of_channels_reflected": 66.7, "change_in_the_resistance_on_every_other_k_point_percent": 0.0}}, "range_across_methods_as_percent_of_their_mean": 3.2, "what_it_adds_to_a_via_of_10_by_10_nm_in_r²SCAN_ohm": 34.6}, "adhesion": {"Ru | upper Mo3Al": {"work_of_adhesion_J_m2": {"r²SCAN": 4.84, "PBEsol": 5.09, "RPBE": 4.12}, "work_functions_of_the_parted_faces_in_r²SCAN_eV": {"lower half": 4.97, "upper half": 4.16}}}, "with_copper_for_comparison": {"Cu(111) | 4 atomic planes of Ru(0001) | Cu(111)": {"specific_resistance_fOhm_m2": {"r²SCAN": 1.09, "PBEsol": 1.11, "LAK": 1.06}, "work_of_adhesion_J_m2": {"r²SCAN": 3.29, "PBEsol": 3.53, "RPBE": 2.54}}}, "bonds_and_charges_in_r²SCAN": {"lower Mo3Al | Ru": {"spacing_of_the_two_first_layers_A": 1.32, "their_ranges_of_heights_A": [0.24, 1.81], "pairs_of_the_two_materials": {"Al-Ru": {"shortest_A": 2.51, "within_3.19_A": {"per_nm2": 8.3, "mean_A": 2.67}}, "Mo-Ru": {"shortest_A": 2.45, "within_3.48_A": {"per_nm2": 51.6, "mean_A": 2.85}}}, "atoms_at_the_interface": {"lower Mo3Al": {"Mo": {"atoms": 4, "mean_hirshfeld_moment_muB": 0.0}}, "Ru": {"Ru": {"atoms": 15, "mean_hirshfeld_moment_muB": 0.0}}}}, "Ru | upper Mo3Al": {"spacing_of_the_two_first_layers_A": 1.4, "their_ranges_of_heights_A": [1.86, 0.17], "pairs_of_the_two_materials": {"Ru-Al": {"shortest_A": 2.48, "within_3.19_A": {"per_nm2": 8.3, "mean_A": 2.7}}, "Ru-Mo": {"shortest_A": 2.36, "within_3.48_A": {"per_nm2": 51.6, "mean_A": 2.85}}}, "atoms_at_the_interface": {"Ru": {"Ru": {"atoms": 15, "mean_hirshfeld_moment_muB": 0.0}}, "upper Mo3Al": {"Mo": {"atoms": 4, "mean_hirshfeld_moment_muB": 0.0}}}}, "the leads' deeper relaxed planes": {"lower Mo3Al": {"Mo": {"atoms": 24, "mean_hirshfeld_moment_muB": 0.0}, "Al": {"atoms": 8, "mean_hirshfeld_moment_muB": 0.0}}, "upper Mo3Al": {"Al": {"atoms": 8, "mean_hirshfeld_moment_muB": 0.0}, "Mo": {"atoms": 24, "mean_hirshfeld_moment_muB": 0.0}}}}, "notes": ["The Ru is partly rebuilt, with its atoms 0.8 Å from its crystal's sites on average, and up to 1.9 Å.", "In DFT's relaxation some atoms moved beyond the bounds that the search had kept, so a layer is partly rebuilt or mixed.", "r²SCAN found moments of up to 0.2 μB in the stack and 0.3 μB in the upper half, counting the slab's far faces. The other methods' single points lost them, so those moments may be an artefact of r²SCAN."], "structure": {"about": "The relaxed slab. Its first 28 atoms and its next 28 are perfect crystal, which the lower and the upper lead continue.", "cell_A": [[9.8449, 0.0, 0.0], [-0.125, 9.8425, 0.0], [0.0, 0.0, 40.0]], "atoms_A": [["Mo", 3.693, 0.002, 8.98], ["Mo", 3.63, 4.924, 8.98], ["Mo", 8.615, 0.002, 8.98], ["Mo", 8.552, 4.924, 8.98], ["Mo", 1.23, -0.002, 8.98], ["Mo", 1.167, 4.919, 8.98], ["Mo", 6.152, -0.002, 8.98], ["Mo", 6.09, 4.919, 8.98], ["Al", 2.43, 2.461, 8.98], ["Al", 2.367, 7.382, 8.98], ["Al", 7.352, 2.461, 8.98], ["Al", 7.29, 7.382, 8.98], ["Mo", -0.031, 2.461, 7.74], ["Mo", -0.094, 7.382, 7.74], ["Mo", 4.891, 2.461, 7.74], ["Mo", 4.829, 7.382, 7.74], ["Mo", 2.448, 1.231, 6.5], ["Mo", 2.385, 6.152, 6.5], ["Mo", 7.37, 1.231, 6.5], ["Mo", 7.308, 6.152, 6.5], ["Mo", 2.412, 3.69, 6.5], ["Mo", 2.35, 8.612, 6.5], ["Mo", 7.335, 3.69, 6.5], ["Mo", 7.272, 8.612, 6.5], ["Al", 0.0, 0.0, 6.5], ["Al", -0.062, 4.921, 6.5], ["Al", 4.922, 0.0, 6.5], ["Al", 4.86, 4.921, 6.5], ["Al", 3.724, 4.945, 30.824], ["Al", 3.787, 0.024, 30.824], ["Al", 8.647, 4.945, 30.824], ["Al", 8.709, 0.024, 30.824], ["Mo", 4.924, 7.408, 30.824], ["Mo", 4.987, 2.486, 30.824], ["Mo", 0.002, 7.408, 30.824], ["Mo", 0.064, 2.486, 30.824], ["Mo", 2.462, 7.403, 30.824], ["Mo", 2.524, 2.482, 30.824], ["Mo", 7.384, 7.403, 30.824], ["Mo", 7.447, 2.482, 30.824], ["Mo", 6.186, 4.945, 32.064], ["Mo", 6.248, 0.024, 32.064], ["Mo", 1.263, 4.945, 32.064], ["Mo", 1.326, 0.024, 32.064], ["Al", 6.154, 7.406, 33.304], ["Al", 6.217, 2.484, 33.304], ["Al", 1.232, 7.406, 33.304], ["Al", 1.294, 2.484, 33.304], ["Mo", 3.742, 3.715, 33.304], ["Mo", 3.68, 8.637, 33.304], ["Mo", 8.665, 3.715, 33.304], ["Mo", 8.602, 8.637, 33.304], ["Mo", 3.706, 6.175, 33.304], ["Mo", 3.769, 1.253, 33.304], ["Mo", 8.629, 6.175, 33.304], ["Mo", 8.691, 1.253, 33.304], ["Mo", 9.74, 2.53, 15.294], ["Mo", 0.128, 7.613, 15.113], ["Mo", 4.924, 2.343, 15.356], ["Mo", 4.552, 7.339, 15.334], ["Mo", 3.705, 0.028, 13.773], ["Mo", 3.608, 4.912, 13.972], ["Mo", 8.615, 0.024, 13.973], ["Mo", 8.553, 4.939, 13.856], ["Mo", 1.259, 0.052, 13.86], ["Mo", 1.116, 4.969, 13.98], ["Mo", 6.042, 9.813, 13.864], ["Mo", 6.055, 4.915, 14.077], ["Al", 2.409, 2.527, 13.886], ["Al", 2.39, 7.433, 13.778], ["Al", 7.329, 2.465, 13.957], ["Al", 7.273, 7.376, 14.14], ["Mo", 9.785, 2.467, 12.741], ["Mo", 9.739, 7.412, 12.656], ["Mo", 4.893, 2.433, 12.753], ["Mo", 4.856, 7.372, 12.743], ["Mo", 2.451, 1.242, 11.438], ["Mo", 2.389, 6.149, 11.435], ["Mo", 7.375, 1.228, 11.477], ["Mo", 7.302, 6.158, 11.515], ["Mo", 2.412, 3.699, 11.461], ["Mo", 2.347, 8.626, 11.396], ["Mo", 7.324, 3.69, 11.476], ["Mo", 7.284, 8.598, 11.493], ["Al", -0.008, 0.018, 11.439], ["Al", -0.054, 4.921, 11.433], ["Al", 4.814, 9.833, 11.395], ["Al", 4.87, 4.914, 11.5], ["Mo", -0.036, 2.468, 10.199], ["Mo", -0.093, 7.39, 10.185], ["Mo", 4.894, 2.475, 10.204], ["Mo", 4.831, 7.365, 10.209], ["Ru", 6.201, 6.278, 16.797], ["Ru", 2.332, 6.273, 16.029], ["Ru", 0.13, 7.467, 17.616], ["Ru", 7.613, 8.505, 16.535], ["Ru", 4.914, 9.609, 16.255], ["Ru", 2.259, 8.673, 16.954], ["Ru", 0.019, 0.136, 16.389], ["Ru", 7.243, 1.14, 16.222], ["Ru", 2.637, 1.024, 15.886], ["Ru", 1.168, 1.97, 17.695], ["Ru", 7.289, 3.732, 16.251], ["Ru", 4.545, 4.529, 16.615], ["Ru", 2.263, 3.674, 16.192], ["Ru", 0.035, 4.265, 17.36], ["Ru", 8.51, 5.957, 16.179], ["Ru", 7.28, 7.296, 18.883], ["Ru", 4.254, 7.913, 18.265], ["Ru", 1.677, 8.347, 19.489], ["Ru", 8.932, 9.313, 18.878], ["Ru", 6.229, 9.656, 18.44], ["Ru", 3.982, 0.935, 18.209], ["Ru", 2.008, 1.186, 19.826], ["Ru", 8.548, 2.127, 18.307], ["Ru", 5.875, 2.575, 18.061], ["Ru", 3.425, 3.334, 18.64], ["Ru", 0.992, 3.687, 19.634], ["Ru", 7.416, 4.726, 18.633], ["Ru", 4.908, 5.527, 18.992], ["Ru", 2.136, 5.701, 18.523], ["Ru", 9.514, 5.871, 19.496], ["Ru", 5.465, 7.653, 20.653], ["Ru", 2.9, 7.114, 21.42], ["Ru", -0.086, 7.749, 21.246], ["Ru", 7.591, 8.978, 21.201], ["Ru", 3.784, 9.492, 20.334], ["Ru", 1.643, 9.609, 21.901], ["Ru", 9.47, 1.119, 20.74], ["Ru", 6.944, 1.473, 20.265], ["Ru", 4.164, 2.121, 21.11], ["Ru", 1.676, 2.513, 21.928], ["Ru", 8.557, 3.533, 20.677], ["Ru", 5.985, 3.8, 20.537], ["Ru", 3.054, 4.58, 20.823], ["Ru", 0.724, 5.288, 21.703], ["Ru", 7.524, 6.138, 21.235], ["Ru", 6.319, 7.556, 23.238], ["Ru", 3.673, 8.618, 23.558], ["Ru", 1.216, 7.346, 23.404], ["Ru", 8.714, 8.79, 23.597], ["Ru", 5.495, 0.104, 22.165], ["Ru", 3.286, 1.268, 23.54], ["Ru", 0.222, 1.288, 23.497], ["Ru", 7.739, 1.299, 22.737], ["Ru", 5.625, 2.365, 23.474], ["Ru", 3.513, 3.795, 23.309], ["Ru", 9.568, 3.633, 23.323], ["Ru", 7.271, 4.02, 22.783], ["Ru", 5.122, 5.588, 22.003], ["Ru", 3.54, 6.189, 23.867], ["Ru", 8.63, 6.218, 23.612], ["Mo", 6.021, 5.176, 24.546], ["Mo", 6.128, 9.825, 24.564], ["Mo", 1.31, 5.038, 24.593], ["Mo", 1.335, 9.528, 24.714], ["Al", 3.696, 4.864, 25.963], ["Al", 3.843, 0.008, 25.905], ["Al", 8.604, 4.918, 25.758], ["Al", 8.742, 0.073, 25.83], ["Mo", 4.929, 7.41, 25.87], ["Mo", 4.974, 2.469, 25.864], ["Mo", 0.01, 7.365, 25.94], ["Mo", 0.078, 2.514, 25.896], ["Mo", 2.482, 7.382, 26.022], ["Mo", 2.482, 2.438, 25.795], ["Mo", 7.396, 7.443, 25.812], ["Mo", 7.431, 2.502, 25.697], ["Mo", 6.187, 4.943, 27.068], ["Mo", 6.278, 0.045, 27.086], ["Mo", 1.235, 4.935, 27.098], ["Mo", 1.343, -0.004, 27.153], ["Al", 6.164, 7.407, 28.335], ["Al", 6.238, 2.49, 28.315], ["Al", 1.225, 7.389, 28.409], ["Al", 1.304, 2.481, 28.351], ["Mo", 3.741, 3.703, 28.367], ["Mo", 3.693, 8.633, 28.371], ["Mo", 8.668, 3.719, 28.312], ["Mo", 8.606, 8.641, 28.333], ["Mo", 3.716, 6.177, 28.369], ["Mo", 3.773, 1.254, 28.344], ["Mo", 8.617, 6.166, 28.315], ["Mo", 8.689, 1.257, 28.32], ["Mo", 6.182, 4.938, 29.592], ["Mo", 6.249, 0.032, 29.601], ["Mo", 1.262, 4.93, 29.617], ["Mo", 1.328, 0.022, 29.627]]}, "run_times": ["r²SCAN relaxation of a bulk crystal, in our DFT code, 2 runs (8 atoms): 6 s each on 16 vCPUs (AMD EPYC).", "r²SCAN relaxation of a bulk crystal, in our DFT code (2 atoms): 7 s on 8 vCPUs (AMD EPYC).", "r²SCAN relaxation of the bulk crystals on their common plane lattice, in our DFT code (8 atoms): 83 s on 16 vCPUs (AMD EPYC).", "search for the stack's forms with the learned potentials PET-MAD-XS and PET-MAD, 4 runs (188 atoms): 1,098 to 1,967 s each on 16 vCPUs (AMD EPYC, Intel Xeon).", "r²SCAN relaxation of the stack, in our DFT code, 3 runs (188 atoms): 70 to 103 s each on one H100.", "r²SCAN single point, in our DFT code, 2 runs (124 to 188 atoms): 402 to 954 s each on one H100.", "r²SCAN relaxation of one of the parted halves, in our DFT code (124 atoms): 33 s on one H100.", "PBEsol relaxation of a bulk crystal, in our DFT code, 2 runs (8 atoms): 10 to 24 s each on 16 vCPUs (Intel Xeon).", "PBEsol single point, in our DFT code, 2 runs (124 to 188 atoms): 45 s each on one H100.", "RPBE relaxation of a bulk crystal, in our DFT code, 2 runs (8 atoms): 9 to 21 s each on 16 vCPUs (AMD EPYC, Intel Xeon).", "RPBE single point, in our DFT code, 2 runs (124 to 188 atoms): 46 to 49 s each on one H100.", "r²SCAN relaxation of one of the parted halves, in our DFT code (64 atoms): 301 s on 16 vCPUs (Intel Xeon).", "r²SCAN single point, in our DFT code (64 atoms): 5,394 s on 16 vCPUs (AMD EPYC).", "PBEsol single point, in our DFT code (64 atoms): 411 s on 16 vCPUs (Intel Xeon).", "RPBE single point, in our DFT code (64 atoms): 302 s on 16 vCPUs (AMD EPYC 9R45).", "r²SCAN transmission in our DFT code (380 atoms): 236 s on one H100.", "PBEsol transmission in our DFT code (380 atoms): 205 s on one H100.", "LAK transmission in our DFT code (380 atoms): 348 s on one H100."]}